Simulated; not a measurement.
{"formula": "Sc8Ni2Au", "space_group": "C2/m", "property": "electric field gradients and quadrupole couplings", "method": {"name": "r²SCAN", "program": "our DFT code", "known_error": "These runs use our DFT code's usual PAW data, as the ground state did."}, "notes": ["The gradients are for atoms at rest. Vzz is the tensor's principal value of largest size. A coupling is the size of eQVzz/h, for the isotope's tabulated quadrupole moment Q (Stone, IAEA, INDC(NDS)-0833, 2021). A site's number counts its element's sites in the structure's order.", "Spin–orbit coupling is left out, which can move the gradients at and beside Au. In our tests it moved some heavy elements' by next to nothing, and Bi's in Bi₂Se₃ by over half.", "The gradients are those of the magnetic state, whose order, uneven filling of the orbitals or slight distortion can give a site a gradient or an asymmetry that the structure's symmetry forbids. Where it makes a site's atoms differ, the largest is given. An NQR line leaves out the hyperfine field of that order, which would split it.", "The remaining notes are on the crystal's structure and ground state.", "r²SCAN can give a metal moments that are too large, or that the real one lacks, and can choose the wrong order."], "caution": "Some of these results are doubtful; see the notes after them.", "values": {"sites": {"Sc1": {"Vzz_1e21_V_per_m2": 0.76, "asymmetry": 0.41, "isotope": "45Sc", "quadrupole_coupling_size_MHz": 4.03, "highest_NQR_line_MHz": 0.848}, "Sc2": {"Vzz_1e21_V_per_m2": 1.62, "asymmetry": 0.52, "isotope": "45Sc", "quadrupole_coupling_size_MHz": 8.62, "highest_NQR_line_MHz": 1.79}, "Sc3": {"Vzz_1e21_V_per_m2": 4.39, "asymmetry": 0.1, "isotope": "45Sc", "quadrupole_coupling_size_MHz": 23.3, "highest_NQR_line_MHz": 5.0}, "Sc4": {"Vzz_1e21_V_per_m2": 0.57, "asymmetry": 0.67, "isotope": "45Sc", "quadrupole_coupling_size_MHz": 3.02, "highest_NQR_line_MHz": 0.615}, "Ni": {"Vzz_1e21_V_per_m2": -4.08, "asymmetry": 0.37, "isotope": "61Ni", "quadrupole_coupling_size_MHz": 16.0, "highest_NQR_line_MHz": 8.16}, "Au": {"Vzz_1e21_V_per_m2": -22.6, "asymmetry": 0.59, "Vzz_axis": "at 89° to its shortest bond (to Sc)", "isotope": "197Au", "quadrupole_coupling_size_MHz": 298, "highest_NQR_line_MHz": 158}}}, "structure": {"cell": {"a": 16.517, "b": 3.362, "c": 8.415, "beta": 101.8}, "sites": [["Sc", "4i", 0.1581, 0, 0.5026], ["Sc", "4i", 0.1818, 0, 0.8811], ["Sc", "4i", 0.3705, 0, 0.8352], ["Sc", "4i", 0.4697, 0, 0.3011], ["Ni", "4i", 0.2534, 0, 0.2791], ["Au", "2a", 0, 0, 0]], "relaxed_in": "r²SCAN", "starting_structure": "a calculated one from the Alexandria database"}, "ground_state": {"method": "r²SCAN", "program": "our DFT code", "energy_above_hull_meV_per_atom": 97, "magnetic_order": "antiferromagnetic"}, "notes_on_the_results": {"notes": ["By Löwdin's projections in our DFT code, Au's d orbitals hold 9.58 electrons, and dxy + dx²−y² − (dxz + dyz)/2 − dz² is 0.00, with z along the axis of Vzz. These counts move charge from anions to cations, so they compare only between sites with like neighbours, and to about 0.03 electron. A positive imbalance makes Vzz more positive, but uneven p orbitals, which aren't counted, often outweigh it.", "The gradient at Au is less sure than the known error says. Those of linear gold(I) were 11 to 38% too small, and those of square-planar gold(III) up to 1.9 mm/s off, most of all where the measured one is near zero.", "The gradient at Ni is less sure than the known error says. In our repeats of gradients over 0.3 × 10²¹ V/m² that passed our other checks, our DFT code's and VASP's sizes differed by over a quarter at 17 of 48 sites of Ni, against 4% of the sites of most other elements.", "At Sc1, Sc2, Sc3, Sc4 and Ni, a coarser mesh of k-points may change the gradient by up to a quarter, or by 0.04 × 10²¹ V/m² where it is small."]}, "run_times": {"this_property": ["Our DFT code, r²SCAN single point with electric field gradients (11 atoms, 960 k-points, spin-polarised): 10 min on 16 vCPUs (Intel Xeon).", "Our DFT code, r²SCAN single point with electric field gradients on a coarser k-mesh as a check (11 atoms, 450 k-points, spin-polarised): 4.1 min on 16 vCPUs (Intel Xeon).", "Our DFT code, r²SCAN single point (11 atoms, 450 k-points, spin-polarised): 2.4 min on 16 vCPUs (AMD EPYC).", "Together these used 4.5 vCPU-hours."]}}